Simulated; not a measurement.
{"formula": "Y4CoSe2S", "space_group": "P2/m", "property": "orbital make-up of the electronic states", "method": {"name": "r²SCAN, with Löwdin's projections of the states", "program": "our DFT code", "known_error": "In our tests on 61 crystals, our DFT code and VASP agreed within 0.05 eV on a centre and 1 point on a share nine times in ten, but another choice of orbitals often changes a share by 10 to 60% of itself, and typically moves a centre by 0.1 eV, or by 0.3 for an early metal's d and 0.7 for a metal's p."}, "notes": ["Our DFT code projects the states on free atoms' orbitals, made orthogonal by Löwdin's method, and our own script averages over energy, so counts and shares are approximate.", "A shell's centre is the mean energy of the middle 80% of its filled states, over all its element's atoms, and its marks are the means around their 10% and 90% points. Its count includes its share of the bonds, so a formally empty shell has one too.", "Energies are from the Fermi level, and states are counted down to −12 eV, or −17 for Y 4d, Se 4p and S 3p. A shell may have gaps between its marks, so its centre is a mean and needn't be a level. Weight in a distant band can pull a mark far out, and the centre too.", "Densities of states are of both spins, and are converged to about 5%, except beside narrow peaks and in dips. Those at the Fermi level are averaged over about 0.1 eV, so beside a steep edge they take in its tail.", "The rest of the states lies in shells that aren't named, such as most elements' outer s, or in no orbital, as between the atoms. Most metals' empty p shells aren't projected on, so their neighbours' counts and shares take in part of that weight.", "The d shell of Y is wide enough to take in part of the neighbours' states, so its weight in the filled states and at the Fermi level can be too high.", "These states are calculated without spin–orbit coupling, which would split Se 4p.", "The remaining notes are on the crystal's structure and ground state.", "r²SCAN can give a metal moments that are too large, or that the real one lacks, and can choose the wrong order."], "caution": "The crystal's structure or ground state is in some doubt; see the notes after the results.", "structure": {"cell": {"a": 7.038, "b": 3.898, "c": 7.123, "beta": 107.66}, "sites": [["Y", "2m", 0.2382, 0, 0.7762], ["Y", "2n", 0.2369, 0.5, 0.2312], ["Co", "1a", 0, 0, 0], ["Se", "1f", 0, 0.5, 0.5], ["Se", "1g", 0.5, 0, 0.5], ["S", "1e", 0.5, 0.5, 0]], "relaxed_in": "r²SCAN", "starting_structure": "a calculated one from the Alexandria database"}, "values": {"filled_shells": {"Y 4d": {"electrons_per_atom": 2.1, "centre_eV": -2.98, "lower_mark_eV": null, "upper_mark_eV": -0.5}, "Co 3d": {"electrons_per_atom": 7.9, "centre_eV": -2.03, "lower_mark_eV": -2.8, "upper_mark_eV": -1.3}, "Se 4p": {"electrons_per_atom": 4.7, "centre_eV": -4.51, "lower_mark_eV": -5.7, "upper_mark_eV": -3.3}, "S 3p": {"electrons_per_atom": 4.7, "centre_eV": -5.12, "lower_mark_eV": -6.0, "upper_mark_eV": -4.1}}, "states_at_the_fermi_level_per_eV_per_atom": 0.23, "mean_states_per_eV_per_atom_in_ranges_from_the_fermi_level": {"−1.5 to 0 eV": 0.46, "−0.3 to 0 eV": 0.19, "0 to 0.3 eV": 0.55, "0 to 1.5 eV": 0.53}, "shares_at_the_fermi_level_percent": {"Y 4d": 73, "Co 3d": 8, "Se 4p": 4, "S 3p": 2, "the rest": 13}, "states_at_the_fermi_level_per_eV_per_atom_of_its_element": {"Y 4d": 0.33, "Co 3d": 0.16, "Se 4p": 0.032, "S 3p": 0.03}}, "ground_state": {"method": "r²SCAN", "program": "our DFT code", "energy_above_hull_meV_per_atom": 55, "magnetic_order": "antiferromagnetic"}, "notes_on_the_results": {"notes": ["Part of Y 4d lies far down, among the s bands, which pull its lower mark down to −8.6 eV, so that isn't given as a value.", "Within 1.5 eV of the Fermi level the density of states, per eV and atom and averaged over about 0.1 eV, is highest (1.02) at −1.35 eV. It stays above half of that from −1.83 to −1.18 eV, which reaches beyond those 1.5 eV. Within 1.5 eV of the Fermi level it is lowest (0.16) at −1.05 eV.", "The remaining notes are on the crystal's structure and ground state.", "Against the structure on which the magnetic orders were first compared, the lowest one's relaxation strains the crystal by up to 1.8% and shifts atoms by up to 0.13 Å."]}, "run_times": {"this_property": ["Our DFT code, r²SCAN single point with density of states (16 atoms, 135 k-points, 816-point k-mesh for the density of states, spin-polarised): 96 s on 16 vCPUs (AMD EPYC)."]}}